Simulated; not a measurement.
{"what": "The passage of one Sb atom through monolayer 1H-WSe₂ with one W vacancy.", "series": ["Metals through monolayer 1H-WSe₂ with one W vacancy (the metal changes)", "Sb through openings in monolayer 1H-WSe₂ (the opening changes)", "Sb through sheets with one metal vacancy (the sheet changes)"], "method": "Plane-wave PAW DFT in our DFT code, with a smooth cutoff about 450 eV, Gaussian smearing of 0.01 eV, a dipole correction and a search for lower electronic states at each minimum and top. Structures, and every value that names no other method, are from r²SCAN+rVV10 on Γ alone, at its own lattice constant. The values of HSE06+rVV10, rev-vdW-DF2, RPBE are single points at those structures, and not their own minima or saddles. HSE06's rVV10 has our DFT code's own fitted damping. RPBE has no dispersion. Each value under energies includes the change that r²SCAN+rVV10 gave on a Γ-centred 3×3 k-mesh. The periodic cell is neutral, with one guest, and the sheet free-standing, with no substrate, metal film or field. Energies are static, with no zero-point or thermal terms, and with collinear spin and no spin–orbit coupling.", "search": "The learned potential PET-MAD-S 1.6 proposed the structures: it dropped the atom on up to ten spots of each face (or of one, where they're alike) and put it at 16 random places in the sheet, all within 2.5 Å of the defect's middle, and relaxed 2 ways through, of which 1 had its minima relaxed in DFT. The minima and tops given here were then relaxed in r²SCAN+rVV10, with every atom free and the cell fixed, the tops by a climbing elastic band. The atom was also dropped into the widest channel in r²SCAN+rVV10 itself. The path is the lowest over all those hops, which may be joined through copies by symmetry. Hops that looked far lower than the highest weren't climbed. No path was tried on which the atom stays behind in place of one of the sheet's, so a lower route may exist.", "lab_check": "The barriers are unchecked, as we found no measured one for a metal's passage through a known opening. Against related measurements, mostly on supported sheets or bulk crystals, r²SCAN+rVV10 missed two of our marks. Taking a top under the free atom's energy plus 0.3 eV as passable, it gave 4 of 5 reported outcomes (3 of them inferred with DFT's help), but not the only one that was blocked, Au at bilayer silica. For K on graphene it gave a binding 46% (0.46 eV) stronger, and a height just over 7% lower, than those on graphite, against marks of 25% and 7%. It met our marks on 6 bond lengths in graphene's holes (1.2% off on average; 4 are EXAFS fits of N-doped carbon powders) and on adatoms' sites and magnetism (5 of 6 right, but not Co's site).", "known_errors": "The search can miss a lower path or minimum. A second one, with other random starts and twice the effort, moved 5 of 58 random cases' barriers by over 0.1 eV: one down by 0.4 eV (53%), and four up by 8 to 14%. Another learned potential led DFT to a barrier over 0.1 eV lower in 2 of 27 (by 4 to 5%), and to such a deeper minimum in 1 of 28 (by 7% of its binding). Cells about twice as large moved 10 barriers by 0.05 eV on average (1.5% of their mean, but 45% of the smallest), and their binding energies by up to 7%, though the cases that depend most on the k-mesh weren't among them. In 4 cases VASP, on the same structures, differed by up to 0.02 eV in the barrier (at most 8%) and up to 0.13 eV in the binding energy (29% of that one).", "definitions": "A minimum counts if the guest has pulled none of the sheet's atoms from its place and lies within 3.3 Å of the defect's axis, or else only where no other was found. A landing is the lowest such one that an atom dropped from that side relaxed into, which can lie within the sheet, or at which the proposed paths stopped at over 2.2 Å from the middle on that side, if the way from there has the same top. A barrier is the path's top over that landing, so it leaves out the energy to get away again afterwards. The binding energy is the free atom's and the empty sheet's, less that of the deepest minimum that counts, which needn't lie on the path. A height is over the sheet's middle plane, as that lies about the atom. The solid metal is rhombohedral Sb.", "empty_sheet": {"cell": "W26Se54", "unstrained_lattice_constant_A": 3.299, "faces_are_alike": false, "widest_straight_channel_radius_to_the_nuclei_A": 1.87, "cell_moment_muB": {"r²SCAN+rVV10": 0.0, "HSE06+rVV10": 0.0, "rev-vdW-DF2": 0.0, "RPBE": 0.0}, "highest_filled_and_lowest_empty_level_from_the_upper_vacuum_eV": {"r²SCAN+rVV10": [-5.15, -4.73], "HSE06+rVV10": [-5.41, -4.64]}, "about": "This is the lowest form that was found from starts near the plain cut. One whose atoms have hopped to other sites could be lower.", "largest_move_as_the_opening_relaxed_A": 0.28}, "free_atom_moment_muB": {"r²SCAN+rVV10": 3.0, "HSE06+rVV10": 3.0, "rev-vdW-DF2": 3.0, "RPBE": 3.0}, "outcome": "A trap lies on the path, out of which the atom has to climb about 2.6 eV in r²SCAN+rVV10, more than the barrier from above. On the way from below the atom meets a trap, out of which it has to climb about 2.6 eV in r²SCAN+rVV10, more than the barrier from that side. In r²SCAN+rVV10 the cell's moment is 3 μB at the upper landing and 1 at the top, so the barrier assumes that the spin changes freely on the way. In r²SCAN+rVV10 the opening holds the atom 3.4 eV more tightly than the perfect sheet does, so getting away costs more than passing.", "energies": {"barrier_from_above_eV": {"r²SCAN+rVV10": 1.21, "HSE06+rVV10": 1.13, "rev-vdW-DF2": 1.15, "RPBE": 1.3}, "barrier_from_below_eV": {"r²SCAN+rVV10": 1.21, "HSE06+rVV10": 1.13, "rev-vdW-DF2": 1.15, "RPBE": 1.3}, "binding_energy_eV": {"r²SCAN+rVV10": 3.65, "HSE06+rVV10": 4.5, "rev-vdW-DF2": 3.58, "RPBE": 2.57}, "top_over_the_free_atom_eV": {"r²SCAN+rVV10": -1.13, "HSE06+rVV10": -1.72, "rev-vdW-DF2": -1.15, "RPBE": -0.18}, "top_over_the_deepest_minimum_eV": {"r²SCAN+rVV10": 2.52, "HSE06+rVV10": 2.79, "rev-vdW-DF2": 2.43, "RPBE": 2.39}, "deepest_minimum_over_the_solid_metal_eV": {"r²SCAN+rVV10": -0.86}, "top_over_the_solid_metal_eV": {"r²SCAN+rVV10": 1.66}, "deepest_minimum_over_an_adatom_on_the_perfect_sheet_eV": {"r²SCAN+rVV10": -3.4, "HSE06+rVV10": -4.2, "rev-vdW-DF2": -3.29, "RPBE": -2.65}, "top_over_an_adatom_on_the_perfect_sheet_eV": {"r²SCAN+rVV10": -0.88, "HSE06+rVV10": -1.41, "rev-vdW-DF2": -0.85, "RPBE": -0.26}}, "agreement": {"barrier_from_above": "The 4 functionals span 0.17 eV (14% of r²SCAN+rVV10's value), and agree on the sign.", "binding_energy": "The 4 functionals span 1.93 eV (53% of r²SCAN+rVV10's value), and agree on the sign.", "top_over_the_free_atom": "The 4 functionals span 1.54 eV (136% of r²SCAN+rVV10's value), and agree on the sign."}, "landing_from_above": {"height_A": 2.74, "nearest_neighbours_A": {"Se": [2.54, 2.54, 2.54]}, "guest_hirshfeld_moment_muB": 0.07, "guest_bader_charge_e": 0.85, "largest_move_of_a_sheet_atom_A": 0.63, "cell_moment_muB": {"r²SCAN+rVV10": 3.0, "HSE06+rVV10": 3.0, "rev-vdW-DF2": 3.0, "RPBE": 3.0}, "highest_filled_and_lowest_empty_level_from_the_upper_vacuum_eV": {"r²SCAN+rVV10": [-4.73, -4.23], "HSE06+rVV10": [-4.98, -4.09]}}, "landing_from_below": {"height_A": -2.74, "nearest_neighbours_A": {"Se": [2.54, 2.54, 2.54]}, "guest_hirshfeld_moment_muB": 0.07, "guest_bader_charge_e": 0.85, "largest_move_of_a_sheet_atom_A": 0.76, "cell_moment_muB": {"r²SCAN+rVV10": 3.0, "HSE06+rVV10": 3.0, "rev-vdW-DF2": 3.0, "RPBE": 3.0}, "highest_filled_and_lowest_empty_level_from_the_upper_vacuum_eV": {"r²SCAN+rVV10": [-4.95, -4.44], "HSE06+rVV10": [-5.2, -4.3]}}, "deepest_minimum": {"height_A": -0.0, "nearest_neighbours_A": {"Se": [2.64, 2.64, 2.64, 2.64, 2.83, 2.83], "W": [3.16, 3.16]}, "guest_hirshfeld_moment_muB": 0.0, "guest_bader_charge_e": 1.06, "largest_move_of_a_sheet_atom_A": 0.47, "cell_moment_muB": {"r²SCAN+rVV10": 1.0, "HSE06+rVV10": 1.0, "rev-vdW-DF2": 1.0, "RPBE": 1.0}, "highest_filled_and_lowest_empty_level_from_the_upper_vacuum_eV": {"r²SCAN+rVV10": [-5.07, -4.72], "HSE06+rVV10": [-5.31, -4.63]}}, "top_of_the_path": {"height_A": 1.76, "nearest_neighbours_A": {"Se": [2.53, 2.53, 2.53]}, "guest_hirshfeld_moment_muB": 0.6, "guest_bader_charge_e": 0.73, "largest_move_of_a_sheet_atom_A": 0.82, "cell_moment_muB": {"r²SCAN+rVV10": 1.0, "HSE06+rVV10": 1.0, "rev-vdW-DF2": 3.0, "RPBE": 1.0}, "highest_filled_and_lowest_empty_level_from_the_upper_vacuum_eV": {"r²SCAN+rVV10": [-4.77, -4.38], "HSE06+rVV10": [-4.95, -4.26]}, "energy_of_bending_the_sheet_alone_eV": 1.64}, "path": {"about": "From above to below, in r²SCAN+rVV10, without the finer mesh. Energies count from the landing from above, and the images' include the smearing's entropy.", "steps": [{"minimum_eV": 0.0, "height_A": 2.74, "nearest_neighbours_A": {"Se": [2.54, 2.54, 2.54]}}, {"hop": "climbed", "top_eV": 1.25, "images_height_A": [2.74, 1.76, 1.09, 0.48, 0.15, -0.0], "images_eV": [0.0, 1.25, 0.33, -0.76, -1.23, -1.33], "images_cell_moment_muB": [3.0, 1.0, 3.0, 1.0, 1.0, 1.0]}, {"minimum_eV": -1.33, "height_A": -0.0, "nearest_neighbours_A": {"Se": [2.64, 2.64, 2.64, 2.64, 2.83, 2.83], "W": [3.16, 3.16]}}, {"hop": "climbed", "top_eV": 1.25, "images_height_A": [-0.0, -0.25, -0.82, -1.76, -2.26, -2.74], "images_eV": [-1.33, -1.11, -0.14, 1.25, 0.47, 0.0], "images_cell_moment_muB": [1.0, 1.0, 1.0, 1.0, 3.0, 3.0]}, {"minimum_eV": 0.0, "height_A": -2.74, "nearest_neighbours_A": {"Se": [2.54, 2.54, 2.54]}}], "crosses_this_far_from_the_axis_A": 0.3}, "structures": {"about": "Cartesian positions in Å, from r²SCAN+rVV10, of the guest and of 24 of the sheet's atoms about its way.", "cell": [[14.846, 8.572, 0.0], [-14.846, 8.572, 0.0], [0.0, 0.0, 17.0]], "empty": ["W 3.34 -0.06 0.00", "Se 5.00 -0.96 -1.69", "Se -3.28 1.87 1.69", "Se -3.23 1.89 -1.60", "Se 1.62 -0.92 1.52", "Se 1.77 -1.02 -1.77", "W -1.61 2.90 0.11", "Se 0.00 2.09 1.87", "Se 0.00 1.78 -1.42", "Se -1.64 4.77 -1.61", "W 1.61 2.90 0.11", "Se 3.28 1.87 1.69", "Se 3.23 1.90 -1.60", "Se 1.64 4.77 -1.61", "W -1.73 -2.85 -0.11", "Se 0.00 -3.72 1.54", "Se 0.00 -3.79 -1.74", "W 1.73 -2.85 -0.12", "Se 3.31 -3.81 1.62", "Se -3.31 -3.81 1.62", "Se -4.99 -0.96 -1.69", "W -3.34 -0.06 0.00", "Se -1.63 -0.92 1.52", "Se -1.76 -1.02 -1.76"], "landing_from_above": ["Sb 0.00 0.00 2.92", "W 3.39 -0.01 0.06", "Se 4.94 -0.96 -1.68", "Se -3.33 1.92 1.70", "Se -3.26 1.88 -1.63", "Se 2.03 -1.17 1.93", "Se 1.59 -0.92 -1.38", "W -1.69 2.94 0.06", "Se 0.00 2.34 1.93", "Se 0.00 1.83 -1.38", "Se -1.64 4.76 -1.68", "W 1.69 2.94 0.06", "Se 3.33 1.92 1.70", "Se 3.26 1.88 -1.63", "Se 1.64 4.76 -1.68", "W -1.70 -2.93 0.06", "Se 0.00 -3.84 1.69", "Se 0.00 -3.76 -1.63", "W 1.70 -2.93 0.06", "Se 3.38 -3.90 1.68", "Se -3.38 -3.90 1.68", "Se -4.94 -0.96 -1.68", "W -3.39 -0.01 0.06", "Se -2.03 -1.17 1.93", "Se -1.58 -0.92 -1.38"], "landing_from_below": ["Sb 0.00 0.00 -2.92", "W 3.39 -0.01 -0.06", "Se 5.07 -0.97 -1.68", "Se -3.26 1.88 1.63", "Se -3.33 1.92 -1.69", "Se 1.58 -0.92 1.38", "Se 2.03 -1.17 -1.93", "W -1.69 2.94 -0.06", "Se 0.00 1.83 1.38", "Se 0.00 2.34 -1.93", "Se -1.69 4.88 -1.68", "W 1.69 2.94 -0.06", "Se 3.26 1.88 1.63", "Se 3.33 1.92 -1.70", "Se 1.69 4.88 -1.68", "W -1.70 -2.93 -0.06", "Se 0.00 -3.76 1.63", "Se 0.00 -3.84 -1.69", "W 1.70 -2.93 -0.06", "Se 3.30 -3.80 1.68", "Se -3.30 -3.80 1.68", "Se -5.07 -0.97 -1.68", "W -3.39 -0.01 -0.06", "Se -1.59 -0.92 1.38", "Se -2.03 -1.17 -1.93"], "deepest_minimum": ["Sb 0.25 0.14 0.00", "W 3.41 0.00 0.00", "Se 5.01 -0.98 -1.68", "Se -3.29 1.90 1.63", "Se -3.29 1.90 -1.64", "Se 1.83 -1.12 1.69", "Se 1.83 -1.12 -1.70", "W -1.69 3.05 0.00", "Se -0.06 2.15 1.69", "Se -0.06 2.15 -1.70", "Se -1.68 4.89 -1.70", "W 1.70 2.95 0.00", "Se 3.30 1.90 1.67", "Se 3.30 1.90 -1.67", "Se 1.65 4.83 -1.68", "W -1.77 -2.95 0.00", "Se 0.00 -3.79 1.63", "Se 0.00 -3.79 -1.64", "W 1.79 -2.99 0.00", "Se 3.40 -3.90 1.70", "Se -3.37 -3.86 1.70", "Se -5.03 -0.99 -1.70", "W -3.44 -0.06 0.00", "Se -1.76 -1.01 1.61", "Se -1.76 -1.02 -1.62"], "top_of_the_path": ["Sb 0.00 0.00 2.00", "W 3.44 -0.05 0.10", "Se 4.95 -0.97 -1.68", "Se -3.33 1.92 1.71", "Se -3.23 1.86 -1.57", "Se 2.19 -1.26 1.99", "Se 1.61 -0.93 -1.32", "W -1.67 3.00 0.10", "Se 0.00 2.53 1.99", "Se 0.00 1.86 -1.32", "Se -1.64 4.77 -1.68", "W 1.67 3.00 0.10", "Se 3.33 1.92 1.71", "Se 3.23 1.86 -1.57", "Se 1.64 4.77 -1.68", "W -1.76 -2.95 0.10", "Se 0.00 -3.84 1.71", "Se 0.00 -3.73 -1.57", "W 1.76 -2.95 0.10", "Se 3.44 -3.95 1.69", "Se -3.44 -3.95 1.69", "Se -4.95 -0.97 -1.68", "W -3.44 -0.05 0.10", "Se -2.19 -1.26 1.99", "Se -1.61 -0.93 -1.32"]}, "run_times": ["relaxation with r²SCAN+rVV10 in our DFT code (3 atoms): 8 s on 8 vCPUs (AMD EPYC).", "starting structures, relaxed by the learned potential PET-MAD-S 1.6 (80 atoms): 45 s on 4 vCPUs (AMD EPYC).", "r²SCAN+rVV10 relaxations in our DFT code, with searches for lower electronic states, 27 runs (80 to 81 atoms): 159 to 1,409 s each on 16 vCPUs (AMD EPYC).", "a search for resting places and paths, by the learned potential PET-MAD-S 1.6 (81 atoms): 170 s on 8 vCPUs (Intel Xeon).", "r²SCAN+rVV10 climbing elastic band in our DFT code, with a search for lower electronic states at its top, 2 runs (81 atoms): 1,101 to 2,512 s each on 16 vCPUs (AMD EPYC).", "single points in our DFT code, with searches for lower electronic states, by r²SCAN+rVV10, rev-vdW-DF2, RPBE, 6 runs (1 to 81 atoms): 48 to 1,951 s each on 16 vCPUs (AMD EPYC, Intel Xeon).", "HSE06+rVV10 single point in our DFT code, started from r²SCAN+rVV10's, with searches for lower electronic states, 6 runs (1 to 81 atoms): 15 to 68 s each on one H200.", "single points in our DFT code, with searches for lower electronic states, by r²SCAN+rVV10 (80 atoms): 131 s on 16 vCPUs (AMD EPYC).", "r²SCAN+rVV10 relaxation of the solid metal in our DFT code (2 atoms): 16 s on 8 vCPUs (AMD EPYC)."]}